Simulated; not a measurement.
{"series": "CH2CHCHCH2* → CH2CHCHCH* + H*, on the clean faces of conductors", "what_changes": "the face", "about": "These values are gathered from the members' own records, and the series may have further members that aren't given here. A pair of members is compared in the methods that have both. The methods disagree on it if two put it in opposite orders, each by more than any stated margin, and it's otherwise too close to tell if one is within that margin. Signs are counted likewise. A percentage is null where the mean size is within the margin. Agreement between methods doesn't show that they're right.", "quantities": [{"quantity": "the reaction's energy, in eV", "methods_and_checks": ["Plane-wave PAW DFT. rev-vdW-DF2 made the structures and vibrations, from starts that learned potentials proposed, and r²SCAN+rVV10, optB88-vdW and RPBE are single points on those structures. optB88-vdW is close kin to rev-vdW-DF2, so their agreement shows little, and RPBE has no dispersion, so it binds large fragments too weakly. A star marks what is adsorbed. Each fragment is alone in its cell on a clean face, where a film that grows is crowded and rough. Energies are electronic, with no zero-point energy unless they say so. Against 9 binding energies of H, O and small molecules on Ru, Rh and Ir, derived from measurements, the mean absolute error was 0.33 eV (29% of the mean size) in rev-vdW-DF2, 0.49 (43%) in r²SCAN+rVV10, 0.33 (29%) in optB88-vdW and 0.29 (25%) in RPBE. In rev-vdW-DF2, all of them were too strong. RPBE's error is mostly that of NH₃ and two alkanes, which it binds too weakly or not at all. In rev-vdW-DF2, 7 differences between them of over 0.2 eV (0.61 on average) were 25% off, and 100% had the right sign. So rev-vdW-DF2 missed our pass mark (0.2 eV and 25%, with differences under 50% off and 85% right in sign). Trends between faces are barely tested. No measured case had a halogen, a precursor or a large ligand, or was on Mo or a compound."], "members": [{"member": "C54-TiSi₂(111)", "note": "CH2CHCHCH* moves an atom of the slab by 0.82 Å, so it doesn't simply lie on the face as that was cut.", "rev-vdW-DF2": -0.01, "r²SCAN+rVV10": 0.05, "optB88-vdW": 0.07, "RPBE": 0.5}, {"member": "HfN(100)", "rev-vdW-DF2": 0.84, "r²SCAN+rVV10": 0.65, "optB88-vdW": 0.74, "RPBE": 0.85}, {"member": "Ir(100)", "rev-vdW-DF2": -0.3, "r²SCAN+rVV10": -0.4, "optB88-vdW": -0.2, "RPBE": -0.17}, {"member": "Mo(110)", "rev-vdW-DF2": -0.43, "r²SCAN+rVV10": -0.48, "optB88-vdW": -0.4, "RPBE": -0.38}, {"member": "Ni₂Al₃(10-11)", "rev-vdW-DF2": 0.45, "r²SCAN+rVV10": 0.48, "optB88-vdW": 0.4, "RPBE": 0.54}, {"member": "Rh(100)", "rev-vdW-DF2": 0.01, "r²SCAN+rVV10": -0.07, "optB88-vdW": 0.09, "RPBE": 0.16}, {"member": "Rh(111)", "rev-vdW-DF2": -0.11, "r²SCAN+rVV10": -0.14, "optB88-vdW": -0.01, "RPBE": 0.05}, {"member": "Ru(0001)", "rev-vdW-DF2": -0.31, "r²SCAN+rVV10": -0.34, "optB88-vdW": -0.27, "RPBE": -0.28}, {"member": "Ru(10-11)", "rev-vdW-DF2": -0.34, "r²SCAN+rVV10": -0.4, "optB88-vdW": -0.28, "RPBE": -0.28}, {"member": "Ru(10-15)", "rev-vdW-DF2": 0.27, "r²SCAN+rVV10": 0.2, "optB88-vdW": 0.47, "RPBE": 0.67}, {"member": "TiN(100)", "rev-vdW-DF2": 1.47, "r²SCAN+rVV10": 1.54, "optB88-vdW": 1.4, "RPBE": 1.33}, {"member": "hexagonal MoSi₂(10-11)", "rev-vdW-DF2": -0.23, "r²SCAN+rVV10": -0.3, "optB88-vdW": -0.14, "RPBE": 0.16}, {"member": "tetragonal MoSi₂(112)", "rev-vdW-DF2": 0.26, "r²SCAN+rVV10": 0.19, "optB88-vdW": 0.27, "RPBE": 0.41}, {"member": "θ-CuAl₂(001)", "rev-vdW-DF2": 0.49, "r²SCAN+rVV10": 0.52, "optB88-vdW": 0.46, "RPBE": 0.45}], "agreement": {"margin": 0.05, "all methods but RPBE": {"on_each_member's_sign": {"agree": 11, "disagree": 1, "too_close_to_tell": 2}, "on_each_pair's_order": {"agree": 82, "disagree": 2, "too_close_to_tell": 7}}, "all methods": {"on_each_member's_sign": {"agree": 10, "disagree": 2, "too_close_to_tell": 2}, "on_each_pair's_order": {"agree": 76, "disagree": 6, "too_close_to_tell": 9}}, "r²SCAN+rVV10 against rev-vdW-DF2": {"on_each_member's_sign": {"agree": 12, "disagree": 0, "too_close_to_tell": 2}, "on_each_pair's_order": {"agree": 84, "disagree": 0, "too_close_to_tell": 7}, "mean_difference": -0.04, "mean_absolute_difference_as_percent_of_the_mean_size": 17.0, "mean_absolute_difference_in_changes_between_members_as_percent_of_their_mean_size": 13.3}, "optB88-vdW against rev-vdW-DF2": {"on_each_member's_sign": {"agree": 11, "disagree": 0, "too_close_to_tell": 3}, "on_each_pair's_order": {"agree": 83, "disagree": 1, "too_close_to_tell": 7}, "mean_difference": 0.0386, "mean_absolute_difference_as_percent_of_the_mean_size": 18.8, "mean_absolute_difference_in_changes_between_members_as_percent_of_their_mean_size": 15.8}, "RPBE against rev-vdW-DF2": {"on_each_member's_sign": {"agree": 10, "disagree": 1, "too_close_to_tell": 3}, "on_each_pair's_order": {"agree": 77, "disagree": 4, "too_close_to_tell": 10}, "mean_difference": 0.139, "mean_absolute_difference_as_percent_of_the_mean_size": 41.8, "mean_absolute_difference_in_changes_between_members_as_percent_of_their_mean_size": 34.3}}}, {"quantity": "the barrier, as the rise from the reactants to the highest of them, the top and the products, in eV", "methods_and_checks": ["Plane-wave PAW DFT. rev-vdW-DF2 made the structures and vibrations, from starts that learned potentials proposed, and r²SCAN+rVV10, optB88-vdW and RPBE are single points on those structures. optB88-vdW is close kin to rev-vdW-DF2, so their agreement shows little, and RPBE has no dispersion, so it binds large fragments too weakly. A star marks what is adsorbed. Each fragment is alone in its cell on a clean face, where a film that grows is crowded and rough. Energies are electronic, with no zero-point energy unless they say so. Against 15 barriers of small molecules on Ru, Rh, Ir and NiAl, derived from measurements (three are those of functionals that match molecular beams, one of them RPBE), the mean absolute error was 0.41 eV (46% of the mean size) in rev-vdW-DF2, 0.50 (55%) in r²SCAN+rVV10, 0.35 (39%) in optB88-vdW and 0.16 (18%) in RPBE. On average rev-vdW-DF2 put the 7 from the gas 0.56 eV (77%) too low, the 5 splittings on the surface 0.29 eV (31%) too low and the 3 recombinations 0.28 eV (22%) too high. In rev-vdW-DF2, 29 differences between them of over 0.2 eV (0.87 on average) were 58% off, and 86% had the right sign. So rev-vdW-DF2 missed our pass mark (0.2 eV and 25%, with differences under 50% off and 85% right in sign). RPBE met it. Trends between faces are barely tested. No measured case had a halogen, a precursor or a large ligand, or was on Mo or a silicide."], "members": [{"member": "C54-TiSi₂(111)", "note": "CH2CHCHCH* moves an atom of the slab by 0.82 Å, so it doesn't simply lie on the face as that was cut.", "rev-vdW-DF2": 0.96, "r²SCAN+rVV10": 1.07, "optB88-vdW": 1.0, "RPBE": 1.12}, {"member": "HfN(100)", "rev-vdW-DF2": 1.7, "r²SCAN+rVV10": 1.79, "optB88-vdW": 1.73, "RPBE": 1.9}, {"member": "Ir(100)", "rev-vdW-DF2": 0.37, "r²SCAN+rVV10": 0.32, "optB88-vdW": 0.48, "RPBE": 0.49}, {"member": "Mo(110)", "rev-vdW-DF2": 0.6, "r²SCAN+rVV10": 0.67, "optB88-vdW": 0.58, "RPBE": 0.58}, {"member": "Ni₂Al₃(10-11)", "rev-vdW-DF2": 1.84, "r²SCAN+rVV10": 2.02, "optB88-vdW": 1.82, "RPBE": 1.9}, {"member": "Rh(100)", "rev-vdW-DF2": 0.51, "r²SCAN+rVV10": 0.48, "optB88-vdW": 0.6, "RPBE": 0.65}, {"member": "Rh(111)", "rev-vdW-DF2": 0.5, "r²SCAN+rVV10": 0.5, "optB88-vdW": 0.6, "RPBE": 0.65}, {"member": "Ru(0001)", "rev-vdW-DF2": 0.34, "r²SCAN+rVV10": 0.34, "optB88-vdW": 0.37, "RPBE": 0.36}, {"member": "Ru(10-11)", "rev-vdW-DF2": 0.3, "r²SCAN+rVV10": 0.31, "optB88-vdW": 0.35, "RPBE": 0.35}, {"member": "Ru(10-15)", "rev-vdW-DF2": 0.91, "r²SCAN+rVV10": 0.96, "optB88-vdW": 0.98, "RPBE": 1.16}, {"member": "TiN(100)", "rev-vdW-DF2": 1.93, "r²SCAN+rVV10": 2.24, "optB88-vdW": 2.03, "RPBE": 1.95}, {"member": "hexagonal MoSi₂(10-11)", "rev-vdW-DF2": 0.6, "r²SCAN+rVV10": 0.56, "optB88-vdW": 0.84, "RPBE": 0.92}, {"member": "tetragonal MoSi₂(112)", "rev-vdW-DF2": 1.57, "r²SCAN+rVV10": 1.59, "optB88-vdW": 1.68, "RPBE": 1.78}, {"member": "θ-CuAl₂(001)", "rev-vdW-DF2": 1.69, "r²SCAN+rVV10": 1.73, "optB88-vdW": 1.72, "RPBE": 1.8}], "agreement": {"margin": 0.05, "all methods but RPBE": {"on_each_member's_sign": {"agree": 14, "disagree": 0}, "on_each_pair's_order": {"agree": 80, "disagree": 1, "too_close_to_tell": 10}}, "all methods": {"on_each_member's_sign": {"agree": 14, "disagree": 0}, "on_each_pair's_order": {"agree": 77, "disagree": 3, "too_close_to_tell": 11}}, "r²SCAN+rVV10 against rev-vdW-DF2": {"on_each_member's_sign": {"agree": 14, "disagree": 0}, "on_each_pair's_order": {"agree": 84, "disagree": 0, "too_close_to_tell": 7}, "mean_difference": 0.0543, "mean_absolute_difference_as_percent_of_the_mean_size": 7.2, "mean_absolute_difference_in_changes_between_members_as_percent_of_their_mean_size": 14.7}, "optB88-vdW against rev-vdW-DF2": {"on_each_member's_sign": {"agree": 14, "disagree": 0}, "on_each_pair's_order": {"agree": 81, "disagree": 0, "too_close_to_tell": 10}, "mean_difference": 0.0686, "mean_absolute_difference_as_percent_of_the_mean_size": 7.5, "mean_absolute_difference_in_changes_between_members_as_percent_of_their_mean_size": 10.1}, "RPBE against rev-vdW-DF2": {"on_each_member's_sign": {"agree": 14, "disagree": 0}, "on_each_pair's_order": {"agree": 79, "disagree": 2, "too_close_to_tell": 10}, "mean_difference": 0.128, "mean_absolute_difference_as_percent_of_the_mean_size": 13.2, "mean_absolute_difference_in_changes_between_members_as_percent_of_their_mean_size": 16.0}}}]}